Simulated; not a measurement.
{"formula": "Ga2HfBr4Cl2", "space_group": "C2/m", "property": "band gap", "method": {"name": "HSE06, without phonons or spin–orbit coupling, but for the values that name the coupling", "program": "dft", "known_error": "In our tests on 31 oxides and halides of Zn, Cd, Ga, In, Ge, Sn or Sb, HSE06's gap was nearly always narrower than the measured one, by 0.55 eV on average."}, "notes": ["HSE06's band edges were sought on its k-mesh, at points where the ground state's bands lie at or near their edges, and where its own levels pointed to a narrower gap. So a place that symmetry doesn't fix is usually taken from those bands, and is only rough.", "The change that spin–orbit coupling makes to the gap is from HSE06 made self-consistent with it.", "Coordinates of k are in the reciprocal axes of the conventional cell."], "caution": "The crystal's structure or ground state is in some doubt; see the notes after the results.", "structure": {"cell": {"a": 12.014, "b": 7.335, "c": 6.207, "beta": 101.67}, "sites": [["Ga", "4i", 0.2886, 0, 0.7747], ["Hf", "2a", 0, 0, 0], ["Br", "8j", 0.0997, 0.2492, 0.8037], ["Cl", "4i", 0.1615, 0, 0.3054]], "relaxed_in": "r²SCAN+rVV10", "starting_structure": "a calculated one from the Alexandria database"}, "values": {"band_gap_eV": 3.54, "gap_type": "indirect", "valence_top_at": "near k = (1, 0.2, 0)", "conduction_bottom_at": "Γ", "least_direct_gap_eV": 3.73, "least_direct_gap_at": "zone-boundary point k = (1, 0, 0)", "band_gap_with_spin_orbit_eV": 3.51, "least_direct_gap_with_spin_orbit_eV": 3.7}, "ground_state": {"method": "r²SCAN+rVV10", "program": "dft", "energy_above_hull_meV_per_atom": 61, "band_gap_eV": 2.95, "band_gap_with_spin_orbit_eV": 2.91, "magnetic_order": "none"}, "notes_on_the_results": {"notes": ["The remaining notes are on the crystal's structure and ground state.", "The crystal's relaxation moved far from the starting structure."]}, "run_times": {"this_property": ["HSE06 single point with band energies, 2 runs (9 atoms): 6 s (18 k-points, bands at 2 k-points) and 19 s (36 k-points, bands at 6 k-points) on 16 vCPUs (AMD EPYC).", "HSE06+SOC single point with band energies (9 atoms, 18 k-points, bands at 2 k-points): 28 s on 16 vCPUs (AMD EPYC).", "Together these used 14 vCPU-minutes."]}}